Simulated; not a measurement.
{"series": "Core levels after adsorption of the compounds SiX4 on hydroxylated monoclinic ZrO₂(-111), with 4.5 bridging OH per nm²", "what_changes": "the ligands", "about": "These values are gathered from the members' own records, and the series may have further members that aren't given here. A pair of members is compared in the methods that have both. The methods disagree on it if two put it in opposite orders, each by more than any stated margin, and it's otherwise too close to tell if one is within that margin. Signs are counted likewise. A percentage is null where the mean size is within the margin. Agreement between methods doesn't show that they're right.", "quantities": [{"quantity": "Si 2p3/2 binding energy from the clean face's vacuum level, in eV", "methods_and_checks": ["Plane-wave PAW DFT in VASP 6.6.1, as the difference of total energies with and without a core hole, corrected on a surface for the hole's periodic images. Each functional takes the same structure, which r²SCAN+rVV10 in our DFT code relaxed, mostly from a learned potential's proposal. Each element's binding energies are tied to one measured line, so the functionals' agreement on their size shows little, and it's their changes between members that test them. The runs have a frozen core, and on our test molecules r²SCAN's 2p shifts of Al, Si, P and S were on average 6 to 7% larger than all-electron PySCF's, by up to 0.6 eV, and some metals' were off by as large a share or more. A small shift whose initial- and final-state parts nearly cancel can be off by a larger one. A member with unlike atoms of an element gives the sort that its note names. Unless the quantity names an element, that atom can be of another element from one member to the next, as the one that binds comes first. Outside metals each face has its own zero, its vacuum level, so a change of binding energy between faces includes that of their potentials, and spectra wouldn't show it as it stands. Members can differ in their site and coverage, and their own records have the known errors."], "members": [{"member": "SiH4", "note": "2p3/2 of Si in SiH4, bonded to 4 H, and to 2 O of the surface; its sort is unchecked against measurements", "r²SCAN": 105.22, "HSE06": 105.3, "PBEsol": 105.14}, {"member": "SiF4", "note": "2p3/2 of Si in SiF4, bonded to 4 F, and to 2 O of the surface; its sort is unchecked against measurements", "r²SCAN": 107.96, "HSE06": 108.01, "PBEsol": 107.65}, {"member": "SiCl4", "note": "2p3/2 of Si in SiCl4, bonded to 4 Cl, and to 2 O of the surface; its own record has a doubt; its sort is unchecked against measurements", "r²SCAN": 107.76, "HSE06": 107.88, "PBEsol": 107.53}, {"member": "Si(OEt)4", "note": "2p3/2 of Si in Si(OEt)4, bonded to 4 O, and to O of the surface; its sort is unchecked against measurements", "r²SCAN": 107.65, "HSE06": 107.73, "PBEsol": 107.41}], "agreement": {"margin": 0.1, "all methods": {"on_each_member's_sign": {"agree": 4, "disagree": 0}, "on_each_pair's_order": {"agree": 6, "disagree": 0}}, "HSE06 against r²SCAN": {"on_each_member's_sign": {"agree": 4, "disagree": 0}, "on_each_pair's_order": {"agree": 6, "disagree": 0}, "mean_difference": 0.0825, "mean_absolute_difference_as_percent_of_the_mean_size": 0.1, "mean_absolute_difference_in_changes_between_members_as_percent_of_their_mean_size": 2.5}, "PBEsol against r²SCAN": {"on_each_member's_sign": {"agree": 4, "disagree": 0}, "on_each_pair's_order": {"agree": 6, "disagree": 0}, "mean_difference": -0.215, "mean_absolute_difference_as_percent_of_the_mean_size": 0.2, "mean_absolute_difference_in_changes_between_members_as_percent_of_their_mean_size": 8.4}}}, {"quantity": "shift of the named atom's line from the free molecule's, in eV", "methods_and_checks": ["Plane-wave PAW DFT in VASP 6.6.1, as the difference of total energies with and without a core hole, corrected on a surface for the hole's periodic images. Each functional takes the same structure, which r²SCAN+rVV10 in our DFT code relaxed, mostly from a learned potential's proposal. Each element's binding energies are tied to one measured line, so the functionals' agreement on their size shows little, and it's their changes between members that test them. The runs have a frozen core, and on our test molecules r²SCAN's 2p shifts of Al, Si, P and S were on average 6 to 7% larger than all-electron PySCF's, by up to 0.6 eV, and some metals' were off by as large a share or more. A small shift whose initial- and final-state parts nearly cancel can be off by a larger one. A member with unlike atoms of an element gives the sort that its note names. Unless the quantity names an element, that atom can be of another element from one member to the next, as the one that binds comes first. Outside metals each face has its own zero, its vacuum level, so a change of binding energy between faces includes that of their potentials, and spectra wouldn't show it as it stands. Members can differ in their site and coverage, and their own records have the known errors."], "members": [{"member": "SiH4", "note": "2p3/2 of Si in SiH4, bonded to 4 H, and to 2 O of the surface; counted from free SiH4's Si bonded to 4 H; its sort is unchecked against measurements", "r²SCAN": -1.88, "HSE06": -1.8, "PBEsol": -1.96}, {"member": "SiF4", "note": "2p3/2 of Si in SiF4, bonded to 4 F, and to 2 O of the surface; counted from free SiF4's Si bonded to 4 F; its sort is unchecked against measurements", "r²SCAN": -3.91, "HSE06": -3.96, "PBEsol": -3.94}, {"member": "SiCl4", "note": "2p3/2 of Si in SiCl4, bonded to 4 Cl, and to 2 O of the surface; counted from free SiCl4's Si bonded to 4 Cl; its own record has a doubt; its sort is unchecked against measurements", "r²SCAN": -2.44, "HSE06": -2.39, "PBEsol": -2.45}, {"member": "Si(OEt)4", "note": "2p3/2 of Si in Si(OEt)4, bonded to 4 O, and to O of the surface; counted from free Si(OEt)4's Si bonded to 4 O; its sort is unchecked against measurements", "r²SCAN": 0.15, "HSE06": 0.18, "PBEsol": 0.05}], "agreement": {"margin": 0.1, "all methods": {"on_each_member's_sign": {"agree": 3, "disagree": 0, "too_close_to_tell": 1}, "on_each_pair's_order": {"agree": 6, "disagree": 0}}, "HSE06 against r²SCAN": {"on_each_member's_sign": {"agree": 4, "disagree": 0}, "on_each_pair's_order": {"agree": 6, "disagree": 0}, "mean_difference": 0.0275, "mean_absolute_difference_as_percent_of_the_mean_size": 2.5, "mean_absolute_difference_in_changes_between_members_as_percent_of_their_mean_size": 3.2}, "PBEsol against r²SCAN": {"on_each_member's_sign": {"agree": 3, "disagree": 0, "too_close_to_tell": 1}, "on_each_pair's_order": {"agree": 6, "disagree": 0}, "mean_difference": -0.055, "mean_absolute_difference_as_percent_of_the_mean_size": 2.6, "mean_absolute_difference_in_changes_between_members_as_percent_of_their_mean_size": 2.5}}}, {"quantity": "shift from the substrate's own line, of a surface atom that the species has changed, in eV", "methods_and_checks": ["Plane-wave PAW DFT in VASP 6.6.1, as the difference of total energies with and without a core hole, corrected on a surface for the hole's periodic images. Each functional takes the same structure, which r²SCAN+rVV10 in our DFT code relaxed, mostly from a learned potential's proposal. Each element's binding energies are tied to one measured line, so the functionals' agreement on their size shows little, and it's their changes between members that test them. The runs have a frozen core, and on our test molecules r²SCAN's 2p shifts of Al, Si, P and S were on average 6 to 7% larger than all-electron PySCF's, by up to 0.6 eV, and some metals' were off by as large a share or more. A small shift whose initial- and final-state parts nearly cancel can be off by a larger one. A member with unlike atoms of an element gives the sort that its note names. Unless the quantity names an element, that atom can be of another element from one member to the next, as the one that binds comes first. Outside metals each face has its own zero, its vacuum level, so a change of binding energy between faces includes that of their potentials, and spectra wouldn't show it as it stands. Members can differ in their site and coverage, and their own records have the known errors."], "members": [{"member": "SiH4", "note": "1s of surface O bonded to 3 Zr, and to Si of the species; its sort is unchecked against measurements", "r²SCAN": 0.28, "HSE06": 0.32, "PBEsol": 0.28}, {"member": "SiF4", "note": "3d5/2 of surface Zr bonded to 6 O, and to F of the species; its sort is unchecked against measurements", "r²SCAN": 0.2, "HSE06": 0.21, "PBEsol": 0.2}, {"member": "SiCl4", "note": "3d5/2 of surface Zr bonded to 6 O, and to Cl of the species; its own record has a doubt; its sort is unchecked against measurements", "r²SCAN": 0.18, "HSE06": 0.2, "PBEsol": 0.16}, {"member": "Si(OEt)4", "note": "3d5/2 of surface Zr bonded to 6 O, and to O of the species; its sort is unchecked against measurements", "r²SCAN": 0.11, "HSE06": 0.13, "PBEsol": 0.1}], "agreement": {"margin": 0.1, "all methods": {"on_each_member's_sign": {"agree": 3, "disagree": 0, "too_close_to_tell": 1}, "on_each_pair's_order": {"agree": 1, "disagree": 0, "too_close_to_tell": 5}}, "HSE06 against r²SCAN": {"on_each_member's_sign": {"agree": 4, "disagree": 0}, "on_each_pair's_order": {"agree": 1, "disagree": 0, "too_close_to_tell": 5}, "mean_difference": 0.0225, "mean_absolute_difference_as_percent_of_the_mean_size": 11.7, "mean_absolute_difference_in_changes_between_members_as_percent_of_their_mean_size": null}, "PBEsol against r²SCAN": {"on_each_member's_sign": {"agree": 3, "disagree": 0, "too_close_to_tell": 1}, "on_each_pair's_order": {"agree": 1, "disagree": 0, "too_close_to_tell": 5}, "mean_difference": -0.0075, "mean_absolute_difference_as_percent_of_the_mean_size": 3.9, "mean_absolute_difference_in_changes_between_members_as_percent_of_their_mean_size": null}}}]}